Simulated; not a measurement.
{"formula": "ZnS", "space_group": "R3m", "property": "refractive index and optical absorption", "method": {"name": "r²SCAN by independent particles, moved to HSE06's gap, without excitons, local fields, phonons or spin–orbit coupling", "program": "dft", "known_error": "In our tests on 54 crystals with direct gaps over 1.2 eV, it missed the refractive index measured below the gap by 3% on average, while Abbe numbers were about a quarter too high, and absorption near the edge was often only half the measured."}, "notes": ["The onsets share the error of HSE06's gap. In our tests on 150 semiconductors to which it gave 1 to 4 eV, HSE06 missed the measured gap by 0.3 eV on average, and was up to about 1 eV too narrow in ionic ones.", "The remaining notes are on the crystal's structure and ground state.", "A crystal with this formula and space group has been made, but this one began from another, predicted structure, and needn't have the same arrangement of atoms.", "The gap in r²SCAN is typically 20 to 30% too narrow, by our tests."], "values": {"refractive_index_at_long_wavelengths": 2.28, "electronic_permittivity": 5.21, "refractive_index_at_589_nm": 2.37, "birefringence_at_long_wavelengths": 0.007, "birefringence_at_589_nm": 0.008, "abbe_number": 20, "onset_of_direct_absorption_at_1_per_μm_eV": 3.43, "onset_above_band_gap_eV": 0.03, "onset_of_direct_absorption_at_10_per_μm_eV": 4.66, "direct_absorption_at_589_nm_per_μm": 0, "efficiency_of_an_ideal_solar_cell_0.5_μm_thick_by_direct_absorption_percent": 1.5}, "measured": ["Measured on ZnS (phase not stated): electronic permittivity 5.2 (optical dielectric constant).", "Measured on ZnS (phase not stated): electronic permittivity 5.17.", "Measured on ZnS (zincblende, F-43m): electronic permittivity 5.14.", "Measured on ZnS (phase not stated): refractive index 2.3 (approximate).", "Measured on ZnS (cubic, F-43m): refractive index 2.36 (polycrystal, at 600 nm, CVD, hot isostatically pressed, multispectral grade).", "Measured on ZnS (sphalerite, F-43m): refractive index 2.37 (at 589 nm).", "Measured on ZnS (wurtzite, P63mc): size of the birefringence 0.004 (single crystal, at 1400 nm)."], "structure": {"cell": {"a": 3.809, "c": 46.738}, "sites": [["Zn", "3a", 0, 0, 0], ["Zn", "3a", 0, 0, 0.1334], ["Zn", "3a", 0, 0, 0.2668], ["Zn", "3a", 0, 0, 0.5334], ["Zn", "3a", 0, 0, 0.7334], ["S", "3a", 0, 0, 0.0499], ["S", "3a", 0, 0, 0.1833], ["S", "3a", 0, 0, 0.3167], ["S", "3a", 0, 0, 0.5834], ["S", "3a", 0, 0, 0.7834]], "relaxed_in": "r²SCAN", "starting_structure": "a calculated one from the Materials Project"}, "ground_state": {"method": "r²SCAN", "program": "dft", "energy_above_hull_meV_per_atom": 0, "magnetic_order": "none"}, "notes_on_the_results": {"notes": ["Every transition is moved up by 0.67 eV, which makes the least direct gap 3.40 eV, as in HSE06. That is also its band gap.", "The transition across r²SCAN's least direct gap, at Γ, is allowed: its Kane energy 2|p|²/m is 7.23 eV, as a mean over polarisations (11 across c and 0.00 along c). That is summed over the 2 transitions within about 0.03 eV of the lowest. Another strong transition lies only 0.03 eV higher, and isn't counted.", "The polarisations' onsets lie close together: their spread, from where one reaches 1 per μm to where all do, is 0.03 eV.", "Up to 10 eV, the mean ε₂, smoothed by 0.1 eV, has a peak of 13 at 7.1 eV."]}, "run_times": {"this_property": ["HSE06 single point with band energies (10 atoms, 64 k-points, bands at 1 k-point): 16 s on 16 vCPUs (Intel Xeon).", "r²SCAN single point with independent-particle optics (10 atoms, 121 k-points, 84 bands, k·p interpolation between the k-points): 36 s on 4 vCPUs (Intel Xeon).", "r²SCAN single point with independent-particle optics (10 atoms, 121 k-points, 1 k-point for the optics, 19 empty bands): 24 s on 4 vCPUs (Intel Xeon).", "Together these used 8.3 vCPU-minutes."]}}